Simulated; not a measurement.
{"formula": "LaBO3", "space_group": "P2_1/m", "property": "orbital make-up of the electronic states", "method": {"name": "r²SCAN, with Löwdin's projections of the states", "program": "our DFT code", "known_error": "In our tests on 61 crystals, our DFT code and VASP agreed within 0.05 eV on a centre and 1 point on a share nine times in ten, but another choice of orbitals often changes a share by 10 to 60% of itself, and typically moves a centre by 0.1 eV, or by 0.3 for an early metal's d and 0.7 for a metal's p."}, "notes": ["Our DFT code projects the states on free atoms' orbitals, made orthogonal by Löwdin's method, and our own script averages over energy, so counts and shares are approximate.", "A shell's centre is the mean energy of the middle 80% of its filled states, over all its element's atoms, and its marks are the means around their 10% and 90% points. Its count includes its share of the bonds, so a formally empty shell has one too.", "What a shell has below the lowest energy that is counted, as in the 2s bands of N, O and F, is left out, so its count can be short.", "Energies are from the valence-band top, and states are counted down to −12 eV. A shell may have gaps between its marks, so its centre is a mean and needn't be a level. Weight in a distant band can pull a mark far out, and the centre too.", "The shares of the highest filled and the lowest empty state are means over any states that are degenerate with them. Those within 0.3 eV can differ, since a flatter band nearby can outweigh that state.", "The rest of the states lies in shells that aren't named, such as most elements' outer s, or in no orbital, as between the atoms. Most metals' empty p shells aren't projected on, so their neighbours' counts and shares take in part of that weight.", "The d shell of La is wide enough to take in part of the neighbours' states, so its weight in the filled states can be too high.", "The f shell of La is empty in the free atom, so its count is mixed in from other states, and its weight in the filled states depends much on the projection.", "r²SCAN puts the empty f levels of La too low, so their share of the lowest empty states can be too high.", "The remaining notes are on the crystal's structure and ground state.", "A real form can lie above another if it is made at high pressure or temperature. DFT can also misrank two forms, as r²SCAN puts rutile above anatase, and hcp Co above bcc.", "The gap in r²SCAN is typically 20 to 30% too narrow, by our tests."], "structure": {"cell": {"a": 4.188, "b": 5.09, "c": 6.339, "beta": 107.87}, "sites": [["La", "2e", 0.12, 0.25, 0.2756], ["B", "2e", 0.4974, 0.25, 0.753], ["O", "2e", 0.8264, 0.25, 0.8836], ["O", "4f", 0.3421, 0.0173, 0.6721]], "relaxed_in": "r²SCAN", "starting_structure": "a measured one from the Crystallography Open Database"}, "values": {"filled_shells": {"La 5d": {"electrons_per_atom": 1.0, "centre_eV": -3.02, "lower_mark_eV": -5.3, "upper_mark_eV": -1.1}, "La 4f": {"electrons_per_atom": 0.2, "centre_eV": -1.89, "lower_mark_eV": -4.7, "upper_mark_eV": -0.6}, "B 2p": {"electrons_per_atom": 1.0, "centre_eV": -4.18, "lower_mark_eV": -4.9, "upper_mark_eV": -3.3}, "O 2p": {"electrons_per_atom": 4.8, "centre_eV": -2.52, "lower_mark_eV": -5.2, "upper_mark_eV": -0.8}}, "shares_within_0.3_eV_of_the_valence_band_top_percent": {"O 2p": 95, "La 4f": 3, "La 5d": 2, "the rest": 1}, "shares_within_0.3_eV_of_the_conduction_band_bottom_percent": {"La 4f": 73, "La 5d": 14, "B 2p": 7, "O 2p": 4, "the rest": 2}, "shares_of_the_highest_filled_state_percent": {"O 2p": 97, "La 4f": 3, "the rest": 1}, "shares_of_the_lowest_empty_state_percent": {"La 4f": 63, "La 5d": 15, "B 2p": 13, "O 2p": 3, "the rest": 5}}, "ground_state": {"method": "r²SCAN", "program": "our DFT code", "energy_above_hull_meV_per_atom": 16, "magnetic_order": "none"}, "notes_on_the_results": {"notes": ["The remaining notes are on the crystal's structure and ground state.", "The crystal lies 16 meV per atom above another structure of this formula, a measured one (COD 2208746) in space group Pnma."]}, "run_times": {"this_property": ["Our DFT code, r²SCAN single point with density of states (10 atoms, 140 k-points, 1,386-point k-mesh for the density of states): 14 s on 16 vCPUs (AMD EPYC)."]}}